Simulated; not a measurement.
{"formula": "CsCeZnS3", "space_group": "Cmcm", "property": "orbital make-up of the electronic states", "method": {"name": "r²SCAN+rVV10, with Löwdin's projections of the states", "program": "our DFT code", "known_error": "In our tests on 61 crystals, our DFT code and VASP agreed within 0.05 eV on a centre and 1 point on a share nine times in ten, but another choice of orbitals often changes a share by 10 to 60% of itself, and typically moves a centre by 0.1 eV, or by 0.3 for an early metal's d and 0.7 for a metal's p."}, "notes": ["Our DFT code projects the states on free atoms' orbitals, made orthogonal by Löwdin's method, and our own script averages over energy, so counts and shares are approximate.", "A shell's centre is the mean energy of the middle 80% of its filled states, over all its element's atoms, and its marks are the means around their 10% and 90% points. Its count includes its share of the bonds, so a formally empty shell has one too.", "In our tests against measurement (in arXiv:1505.05245 and arXiv:2007.11150), r²SCAN put the d states of Zn and Cd 1.6 to 3.2 eV too high.", "Energies are from the valence-band top, and states are counted down to −12 eV, or −17 for Cs 5p, Ce 5d, Zn 3d and S 3p. A shell may have gaps between its marks, so its centre is a mean and needn't be a level. Weight in a distant band can pull a mark far out, and the centre too.", "The shares of the highest filled and the lowest empty state are means over any states that are degenerate with them. Those within 0.3 eV can differ, since a flatter band nearby can outweigh that state.", "The rest of the states lies in shells that aren't named, such as most elements' outer s, or in no orbital, as between the atoms. Most metals' empty p shells aren't projected on, so their neighbours' counts and shares take in part of that weight.", "The empty d shell of Cs isn't projected on, so the other atoms' shares take in part of that weight.", "The d shell of Ce is wide enough to take in part of the neighbours' states, so its weight in the filled states can be too high.", "These states are calculated without spin–orbit coupling, which would split Ce 4f and Cs 5p.", "The remaining notes are on the crystal's structure and ground state.", "r²SCAN leaves the 4f electron of trivalent Ce at the Fermi level, which can make an insulator a metal. A partly filled 4f shell has several states in r²SCAN, and a calculation can end in one that is up to 0.1 eV per atom above the lowest.", "r²SCAN+rVV10 can choose the wrong magnetic order, or give one to a crystal that really has none."], "caution": "The crystal's structure or ground state is in some doubt; see the notes after the results.", "values": {"filled_shells": {"Cs 5p": {"electrons_per_atom": 6.0, "centre_eV": -9.3, "lower_mark_eV": -9.6, "upper_mark_eV": -9.0}, "Ce 5d": {"electrons_per_atom": 1.8, "centre_eV": null, "lower_mark_eV": null, "upper_mark_eV": -2.9}, "Ce 4f": {"electrons_per_atom": 1.3, "centre_eV": -0.35, "lower_mark_eV": -2.6, "upper_mark_eV": 0.0}, "Zn 3d": {"electrons_per_atom": 10.0, "centre_eV": -7.87, "lower_mark_eV": -8.0, "upper_mark_eV": -7.6}, "S 3p": {"electrons_per_atom": 4.9, "centre_eV": -3.34, "lower_mark_eV": -5.3, "upper_mark_eV": -2.3}}, "shares_within_0.3_eV_of_the_valence_band_top_percent": {"Ce 4f": 99, "the rest": 1}, "shares_within_0.3_eV_of_the_conduction_band_bottom_percent": {"Ce 4f": 88, "Ce 5d": 4, "S 3p": 3, "the rest": 5}, "shares_of_the_highest_filled_state_percent": {"Ce 4f": 100}, "shares_of_the_lowest_empty_state_percent": {"Ce 4f": 74, "S 3p": 6, "the rest": 20}}, "structure": {"cell": {"a": 4.134, "b": 15.169, "c": 10.957}, "sites": [["Cs", "4c", 0, 0.2614, 0.25], ["Ce", "4a", 0, 0, 0], ["Zn", "4c", 0, 0.5411, 0.25], ["S", "4c", 0, 0.9503, 0.25], ["S", "8f", 0, 0.3813, 0.5694]], "relaxed_in": "r²SCAN+rVV10", "starting_structure": "a calculated one from the Alexandria database"}, "ground_state": {"method": "r²SCAN+rVV10", "program": "our DFT code", "energy_above_hull_meV_per_atom": 0, "magnetic_order": "antiferromagnetic"}, "notes_on_the_results": {"notes": ["Part of Ce 5d lies far down, among the s bands, which pull its lower mark down to −13.3 eV, and can pull its centre too, which comes out at −5.01 eV, so neither is given as a value.", "The highest energy at which Cs 5p holds most of the states is −8.96 eV, and the next band begins 0.90 eV above that.", "The remaining notes are on the crystal's structure and ground state.", "Beside the open 4f shell of trivalent Ce, the gap in r²SCAN+rVV10 usually opens at the 4f levels, and one of this size was typically a third of HSE06's in our tests."]}, "run_times": {"this_property": ["Our DFT code, r²SCAN+rVV10 single point with density of states (24 atoms, 48 k-points, 280-point k-mesh for the density of states, spin-polarised): 1.7 min on 16 vCPUs (AMD EPYC)."]}}